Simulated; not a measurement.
{"formula": "La4Sn2O", "space_group": "P2_1/m", "property": "Bader charges", "method": {"name": "r²SCAN, with Bader's analysis of the density", "program": "our DFT code", "known_error": "In our tests on over 100 crystals, our DFT code's and VASP's mean charges of an element differed by 0.01 e in the median, and by about 0.3 e at most, in perchlorates, where our DFT code's match a calculation with all the electrons."}, "notes": ["Sites are numbered by element in the order of the structure's list, and are given only where an element's atoms differ by 0.05 e or more.", "A Bader charge is not an oxidation state: in a salt it's usually smaller, and in an alloy it also counts how the atoms share the space.", "Our own script averages the atoms' charges, and gives any maximum of the density on a bond between two like atoms of a non-metal or metalloid to those atoms.", "Electrons between the atoms, as in an electride, count as an atom's unless the density has a maximum there.", "The values leave out spin–orbit coupling.", "The remaining notes are on the crystal's structure and ground state.", "r²SCAN can give a metal moments that are too large, or that the real one lacks, and can choose the wrong order."], "caution": "The crystal's structure or ground state is in some doubt; see the notes after the results.", "values": {"mean_charges_e": {"La": 1.32, "Sn": -1.94, "O": -1.38}, "charges_of_unlike_sites_e": {"La1": 1.48, "La2": 1.34, "La3": 1.22, "Sn1": -2.0, "Sn2": -1.89}, "mean_basin_volumes_Å3": {"La": 26.8, "Sn": 46.5, "O": 13.8}}, "structure": {"cell": {"a": 6.634, "b": 6.995, "c": 9.689, "beta": 107.99}, "sites": [["La", "2e", 0.1915, 0.25, 0.0412], ["La", "2e", 0.7389, 0.25, 0.6507], ["La", "4f", 0.2621, 0.516, 0.7147], ["Sn", "2e", 0.2444, 0.25, 0.4013], ["Sn", "2e", 0.6683, 0.25, 0.9636], ["O", "2e", 0.0999, 0.25, 0.7786]], "relaxed_in": "r²SCAN", "starting_structure": "a calculated one from the Alexandria database"}, "ground_state": {"method": "r²SCAN", "program": "our DFT code", "energy_above_hull_meV_per_atom": 46, "magnetic_order": "ferromagnetic", "kind_of_order_is_decided_in_this_method": false}, "notes_on_the_results": {"notes": ["The remaining notes are on the crystal's structure and ground state.", "Another structure of this formula, one from Alexandria in space group I4/mmm, lies 11 meV per atom below the crystal."]}, "run_times": {"this_property": ["Our DFT code, r²SCAN single point with Bader charges (14 atoms, 216 k-points, spin-polarised): 95 s on 16 vCPUs (AMD EPYC)."]}}